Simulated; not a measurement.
{"formula": "Cs3Rh2O4", "space_group": "Cmcm", "property": "relaxed structure and formation energy", "method": {"name": "r²SCAN", "program": "dft", "known_error": "On oxides and halides in our tests, it missed measured formation enthalpies by 0.07 eV per atom and volumes by 1% on average. Its competing phases and elements may have used any of our builds. Put on one zero, their energies agreed within 0.13 meV per atom in nine of ten, but about one magnetic run in fifty ended in another state."}, "notes": ["A learned potential took the relaxation's first steps, and DFT finished it. No distortion of lower symmetry was looked for, except any that an order of spins or orbitals brings, so the crystal may be unstable against one.", "The hull is built from a list of measured and predicted phases of these elements, in the same method. Most of those were relaxed by a learned potential and then loosely by DFT, which in a few left the potential's cell as it was.", "In our tests the cohesive energies of 22 transition metals missed by 0.4 eV per atom on average, and a compound carries its elements' errors in proportion.", "A label such as Cs1 counts that element's sites, in the structure's order.", "The formation energy is relative to bcc Cs, fcc Rh and O₂ molecules.", "Our list of phases has no other structure of this formula, so none was compared.", "The calculation leaves out spin–orbit coupling, which is strong on Rh, and can change or remove the moments, and with them the order and any gap.", "r²SCAN can choose the wrong magnetic order, or give one to a crystal that really has none."], "caution": "Some of these results are doubtful; see the notes after them.", "values": {"formation_energy_eV_per_atom": -1.189, "energy_above_hull_meV_per_atom": 5, "cohesive_energy_eV_per_atom": 3.89, "band_gap_eV": 0.31, "gap_is_direct": false, "least_direct_gap_eV": 0.34, "density_g_per_cm3": 5.76, "volume_Å3_per_atom": 21.41, "magnetic_order": "ferromagnetic", "kind_of_order_is_decided_in_this_method": false, "net_moment_μB_per_formula_unit": 3.0, "dimensions_of_bonding": 3, "is_polar": false, "nearest_neighbours_Å": {"Rh–O": 1.99, "Cs–O": 2.92}, "neighbours": {"Cs1": "8 O (2 at 3.04, 2 at 3.18 and 4 at 3.67 Å)", "Cs2": "6 O (2 at 2.92, 2 at 2.99 and 2 at 3.54 Å)", "Rh": "4 O at 1.99 Å and 1 Rh at 2.73 Å [RhO₄ square, angles 81 to 98°]", "O1": "2 Rh at 1.99 Å (99° apart) and 6 Cs (2 at 2.99, 2 at 3.54 and 2 at 3.67 Å)", "O2": "2 Rh at 1.99 Å (87° apart) and 4 Cs (2 at 2.92, 1 at 3.04 and 1 at 3.18 Å)"}, "shortest_distances_of_other_pairs_Å": {"Cs–Rh": 3.61, "Cs–Cs": 3.8}, "lowest_mixture_of_other_formulas": [{"formula": "Cs4Rh3O6", "space_group": "C2/m", "share_of_atoms": 0.722, "formation_energy_eV_per_atom": -1.211, "structure_is_from": "our own calculations"}, {"formula": "Cs4RhO4", "space_group": "C2/m", "share_of_atoms": 0.25, "formation_energy_eV_per_atom": -1.277, "structure_is_by_analogy": true}, {"formula": "Rh", "share_of_atoms": 0.028}], "energy_above_that_mixture_meV_per_atom": 5}, "structure": {"cell": {"a": 6.565, "b": 10.421, "c": 11.266}, "sites": [["Cs", "4c", 0, 0.1211, 0.25], ["Cs", "8f", 0, 0.196, 0.5806], ["Rh", "8f", 0, 0.4581, 0.1287], ["O", "8e", 0.3027, 0, 0], ["O", "8g", 0.1989, 0.3996, 0.25]], "relaxed_in": "r²SCAN", "before_relaxation": {"source": "a guess, made by putting other elements into another crystal's structure, and relaxing or resizing it with learned potentials", "space_group": "Cmcm", "cell": {"a": 6.562, "b": 10.288, "c": 11.157}, "sites": [["Cs", "4c", 0, 0.1152, 0.25], ["Cs", "8f", 0, 0.2033, 0.5788], ["Rh", "8f", 0, 0.4535, 0.1318], ["O", "8e", 0.3132, 0, 0], ["O", "8g", 0.1994, 0.3876, 0.25]]}}, "notes_on_the_results": {"notes": ["Through its 4 O, Rh shares edges with 2 Rh. That count leaves out Cs.", "The magnetic order is undecided, since the lowest states are too close to rank with confidence.", "The band gap is indirect, from a point near k = (0.08, 0, 0.42) to the zone-boundary point k = (0, 1, 0). Both edges of the gap belong to the minority spin. The least direct gap within one spin lies at the zone-boundary point k = (0, 1, 0). Here k is in the reciprocal axes of the conventional cell.", "Without a U, the gap in r²SCAN of a compound with moments on an open d shell can be several times too narrow."]}, "run_times": {"relaxation_and_ground_state": ["The learned potential PET-MAD, first guess at the structure, which DFT may not use (18 atoms): 13 s on 4 vCPUs (AMD EPYC).", "r²SCAN single point, 7 runs (18 atoms): from 11 s (32 k-points, light settings) to 26 s (32 k-points, spin-polarised, light settings) on 4 vCPUs, summing to 2.0 min.", "r²SCAN single point, 12 runs: from 7 s to 21 s (both of those: 36 atoms, 16 k-points, spin-polarised, light settings) on 16 vCPUs, summing to 2.5 min.", "r²SCAN relaxation, 7 runs: from 11 s (18 atoms, 48 k-points, 7 steps) to 3.4 min (18 atoms, 108 k-points, spin-polarised, 16 steps) on 16 vCPUs, summing to 5.6 min.", "r²SCAN single point with band energies, 3 runs (18 atoms, 108 k-points, spin-polarised): from 11 s (bands at 19 k-points) to 30 s (bands at 81 k-points) on 16 vCPUs, summing to 62 s.", "Together these used 2.6 vCPU-hours."]}}